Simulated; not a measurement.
{"material": "amorphous SiO₂/largely crystalline HfO₂ with an oxide layer of U, at 3.6×10¹⁴ cations/cm²", "family": "thinner and thicker dipole layers between amorphous silica and largely crystalline hafnia", "design": {"dopant": "U", "codopant": null, "share": 50, "cations": 4}, "added_cations_1e14_per_cm2": {"U": 3.63}, "method": "Learned potentials made this structure. NEP89 quenched the two films, and PET-MAD relaxed them, and then, with every mass set to 25 u, melted the middle of the stack at 5000 K, held it at 3200 K for 4.5 ps, cooled it to 1400 K in 9 ps and then to 100 K, and relaxed it. r²SCAN at 500 eV (PAW, Γ point, dipole correction) then relaxed it for up to 12 steps, towards 0.12 eV/Å. Atoms tagged 0 stayed where the potentials put them, and those tagged 2 moved as one body. The undoped stacks' and crystalline oxides' values were calculated beforehand in the DFT code, with the same PAW files. A threshold shift is the vacuum step of a blank, which is the same stack with a layer of HfO₂, less this stack's. The blank's layer has as many cations as this one. What HSE06 adds to the blank is taken from a blank with eight. No cell was tested for whether bonds still join the silica to the hafnia.", "check_against_measurements": "At this dose the method failed its check. With La, Al and Y, mean shifts from the blank were 0.165 V off, where predicting no shift gives 0.166, though the three came out in the measured order. From the stack with no layer, which wasn't the check's zero, they were 0.05 V off. The measured values were interpolated or scaled from other doses, and the other elements and quantities are unchecked at this one. No measured shift was compared for U.", "limits": "There is no silicon channel, gate metal or fixed charge, and the layer was put at the interface by hand. The potentials have no explicit long-range electrostatics. PET-MAD's energies favour large dipoles more than r²SCAN's do, so it probably exaggerates differences between layers. The slab's free faces can set its gap. The melt's height is fixed by an assumed volume for each oxide, which the added thickness mostly repeats.", "note": "This is one small glass. Its step scatters from glass to glass by 0.6 to 1.2 V, depending on the layer, so only the mean of many is a prediction. A state's shares are as the DFT code divides it among the atoms, and another division would give other shares.", "zero_of_the_shifts": "The blank only adds HfO₂ to HfO₂, which should shift nothing, yet its vacuum step lies 0.21 ± 0.05 V from that of the stack with no layer, for an unknown cause. So the zero of these shifts is unsure by about that much, and those from the blank were mostly more negative than the measured ones.", "threshold_shift_of_all_cells_V": {"mean": -0.295, "standard_error": 0.068, "cells": 122, "mean_from_the_stack_with_no_layer": -0.094}, "r2SCAN": {"vacuum_step_hafnia_less_silica_eV": -1.536, "slab_gap_eV": 2.01, "highest_filled_state_shares": {"O": 0.93, "Si": 0.0, "Hf": 0.05, "U": 0.02}, "lowest_empty_state_shares": {"O": 0.08, "Si": 0.0, "Hf": 0.0, "U": 0.91}, "threshold_shift_V": 0.851, "largest_force_left_eV_per_angstrom": 0.079, "dopants": {"U": {"effective_coordination_number": 4.29, "oxygen_bond_angstrom": 1.98, "share_of_its_oxygens_on_Si": 0.17, "share_of_its_oxygens_on_Hf": 0.67}}, "Si_O_Si_bridges": 44, "oxygens_on_one_Si": 8, "O_O_bonds": 0}, "structure_from_the_learned_potentials": {"cell_angstrom": [10.5, 10.5, 29.0], "elements": "O O O Si O Si Si Si O O O O O O Si O Si Si O O O O O O Si O Si O O Si Si Si O Si O O O Si Si O O O O O O O O Si O O O Si O Si O O O O O O Si O Si O Si O Si O Si O Si O O O O O O O Hf O O O O O O Hf Hf Hf O Hf O Hf O O Hf O O O O O O O O O O Hf O O Hf O O O O Hf O Hf Hf O O O O Hf O Hf O O Hf O O O Hf Hf O O Hf Hf Hf Hf O Hf Hf O O Hf U O O O O U U O O O U O O O O O", "tags": "1010001111111110011110001100010101011111001110111010111000000010011100001121121121221222111112221212112112221122111122222121122111112122222122211111111111111111", "positions_angstrom": [[5.531, 5.563, 14.092], [4.009, 0.845, 6.062], [1.648, 7.664, 17.736], [4.506, 9.771, 6.177], [3.148, 3.468, 6.53], [2.521, 4.906, 7.126], [3.632, 4.938, 10.038], [8.969, 2.992, 9.6], [4.975, 10.32, 12.283], [1.396, 7.064, 12.69], [9.222, 2.634, 13.52], [7.298, 1.044, 11.836], [2.841, 6.055, 10.88], [10.346, 4.846, 12.481], [6.672, 2.531, 11.473], [4.399, 2.02, 8.422], [7.486, 9.611, 6.368], [3.959, 2.054, 9.983], [7.088, 2.749, 15.183], [3.193, 0.705, 10.444], [7.348, 9.001, 12.258], [7.993, 0.663, 6.227], [10.472, 0.589, 6.612], [8.596, 8.468, 5.954], [0.032, 6.299, 13.176], [7.464, 6.679, 10.892], [9.773, 7.464, 6.51], [3.448, 8.718, 5.466], [9.188, 4.302, 8.64], [3.438, 10.254, 11.75], [3.411, 1.947, 7.125], [8.324, 7.869, 11.586], [0.634, 7.739, 5.621], [10.315, 3.219, 12.443], [2.069, 1.305, 7.783], [2.48, 0.325, 12.912], [0.987, 5.35, 17.474], [6.433, 10.196, 11.6], [2.303, 1.732, 13.747], [7.563, 3.222, 10.324], [2.666, 6.396, 6.418], [0.243, 10.16, 9.007], [9.121, 8.663, 10.421], [3.152, 3.422, 10.363], [1.253, 2.662, 12.927], [9.349, 5.873, 6.437], [6.046, 9.853, 10.066], [2.091, 7.426, 11.273], [3.009, 8.745, 11.369], [8.902, 1.745, 8.506], [5.307, 2.095, 10.782], [9.834, 4.478, 7.151], [5.215, 5.18, 10.328], [8.667, 2.486, 15.06], [10.017, 2.81, 10.866], [1.863, 9.152, 7.306], [10.144, 7.732, 8.087], [6.03, 9.548, 5.596], [9.42, 3.087, 6.346], [0.948, 4.583, 7.3], [9.185, 1.55, 6.905], [3.348, 5.159, 8.483], [5.863, 6.649, 10.591], [7.209, 9.273, 7.931], [2.166, 7.961, 6.192], [6.357, 3.473, 12.697], [10.372, 8.618, 9.413], [1.018, 7.77, 10.144], [1.078, 0.036, 7.667], [4.611, 9.432, 7.775], [5.838, 8.989, 8.729], [5.655, 7.423, 9.118], [3.728, 2.48, 13.888], [5.998, 9.297, 17.788], [1.602, 4.298, 23.482], [3.377, 2.42, 17.937], [0.432, 4.328, 19.833], [4.041, 0.789, 23.532], [10.025, 0.851, 17.775], [1.262, 8.586, 15.274], [1.637, 2.551, 21.525], [4.052, 7.658, 16.151], [1.601, 0.798, 23.478], [6.854, 7.792, 23.482], [0.41, 0.719, 19.776], [5.479, 4.292, 22.008], [0.23, 4.295, 22.006], [8.147, 6.041, 23.106], [2.966, 4.516, 19.234], [7.065, 2.69, 19.462], [9.409, 3.607, 15.994], [1.723, 6.213, 19.332], [8.183, 4.47, 19.418], [4.044, 4.291, 23.532], [5.478, 0.79, 22.01], [9.292, 0.794, 23.534], [3.196, 7.546, 19.642], [1.639, 9.543, 21.524], [3.89, 8.882, 14.026], [9.294, 4.293, 23.532], [5.865, 2.494, 17.904], [8.248, 7.688, 19.395], [9.61, 2.546, 21.716], [9.073, 6.019, 17.432], [4.501, 4.273, 16.065], [8.145, 9.541, 23.108], [9.615, 9.546, 21.718], [4.362, 2.541, 21.719], [7.201, 9.332, 19.443], [3.044, 0.784, 19.74], [6.889, 6.043, 21.523], [9.613, 6.043, 21.713], [0.531, 7.836, 19.956], [4.573, 4.121, 17.972], [5.756, 7.831, 19.905], [5.377, 3.451, 14.457], [8.144, 2.543, 23.109], [4.364, 9.54, 21.716], [6.89, 9.537, 21.525], [6.853, 4.295, 23.479], [1.603, 7.792, 23.476], [4.506, 0.804, 18.281], [1.64, 6.04, 21.52], [0.174, 7.045, 16.51], [6.433, 0.19, 15.265], [4.364, 6.041, 21.716], [0.228, 0.796, 22.009], [6.0, 0.763, 19.818], [1.079, 10.158, 17.505], [3.452, 9.537, 18.084], [1.793, 9.401, 19.333], [1.981, 2.562, 19.405], [9.295, 7.791, 23.529], [8.748, 2.321, 18.452], [0.23, 7.792, 22.004], [5.482, 7.79, 22.009], [2.894, 6.04, 23.104], [2.894, 2.542, 23.107], [4.044, 7.79, 23.533], [7.072, 6.131, 19.432], [2.895, 9.539, 23.106], [6.887, 2.541, 21.526], [6.85, 0.792, 23.479], [4.539, 7.8, 18.118], [4.879, 7.312, 14.115], [4.046, 0.416, 16.183], [5.193, 7.263, 11.947], [6.689, 7.985, 15.03], [1.722, 1.1, 15.131], [7.659, 9.574, 15.874], [9.819, 4.202, 17.919], [0.128, 6.158, 14.765], [9.08, 1.03, 15.794], [8.425, 10.214, 18.131], [2.617, 9.746, 15.803], [9.29, 7.264, 12.722], [5.611, 6.028, 18.005], [5.717, 4.226, 19.885], [0.703, 2.572, 17.832], [9.157, 8.485, 16.217]]}, "structure_after_r2SCAN": {"cell_angstrom": [10.5, 10.5, 29.0], "elements": "O O O Si O Si Si Si O O O O O O Si O Si Si O O O O O O Si O Si O O Si Si Si O Si O O O Si Si O O O O O O O O Si O O O Si O Si O O O O O O Si O Si O Si O Si O Si O Si O O O O O O O Hf O O O O O O Hf Hf Hf O Hf O Hf O O Hf O O O O O O O O O O Hf O O Hf O O O O Hf O Hf Hf O O O O Hf O Hf O O Hf O O O Hf Hf O O Hf Hf Hf Hf O Hf Hf O O Hf U O O O O U U O O O U O O O O O", "tags": "1010001111111110011110001100010101011111001110111010111000000010011100001121121121221222111112221212112112221122111122222121122111112122222122211111111111111111", "positions_angstrom": [[5.594, 5.575, 13.999], [4.009, 0.845, 6.062], [1.387, 7.795, 17.594], [4.506, 9.771, 6.177], [3.148, 3.468, 6.53], [2.521, 4.906, 7.126], [3.614, 4.939, 10.034], [8.967, 2.99, 9.578], [4.942, 10.281, 12.298], [1.432, 7.044, 12.707], [9.196, 2.668, 13.405], [7.266, 1.035, 11.849], [2.803, 6.069, 10.842], [10.357, 4.877, 12.419], [6.662, 2.515, 11.441], [4.399, 2.02, 8.422], [7.486, 9.611, 6.368], [3.943, 2.056, 9.978], [7.094, 2.863, 15.138], [3.165, 0.721, 10.462], [7.33, 9.005, 12.266], [7.993, 0.663, 6.227], [10.472, 0.589, 6.612], [8.596, 8.468, 5.954], [0.02, 6.323, 13.123], [7.424, 6.673, 10.923], [9.773, 7.464, 6.51], [3.448, 8.718, 5.466], [9.188, 4.302, 8.64], [3.412, 10.246, 11.745], [3.411, 1.947, 7.125], [8.293, 7.892, 11.548], [0.634, 7.739, 5.621], [10.322, 3.252, 12.366], [2.069, 1.305, 7.783], [2.472, 0.312, 12.942], [0.811, 5.442, 17.34], [6.402, 10.187, 11.607], [2.287, 1.774, 13.693], [7.561, 3.198, 10.304], [2.666, 6.396, 6.418], [0.243, 10.16, 9.007], [9.02, 8.696, 10.348], [3.141, 3.424, 10.37], [1.254, 2.685, 12.848], [9.349, 5.873, 6.437], [6.022, 9.85, 10.072], [2.052, 7.432, 11.256], [2.954, 8.763, 11.311], [8.902, 1.745, 8.506], [5.293, 2.07, 10.772], [9.834, 4.478, 7.151], [5.192, 5.176, 10.34], [8.655, 2.549, 14.941], [10.041, 2.823, 10.809], [1.863, 9.152, 7.306], [10.144, 7.732, 8.087], [6.03, 9.548, 5.596], [9.42, 3.087, 6.346], [0.948, 4.583, 7.3], [9.185, 1.55, 6.905], [3.348, 5.159, 8.483], [5.837, 6.647, 10.58], [7.209, 9.273, 7.931], [2.166, 7.961, 6.192], [6.338, 3.491, 12.638], [10.323, 8.633, 9.407], [0.903, 7.761, 10.209], [1.078, 0.036, 7.667], [4.611, 9.432, 7.775], [5.838, 8.989, 8.729], [5.655, 7.423, 9.118], [3.719, 2.503, 13.814], [5.967, 9.378, 17.571], [1.598, 4.299, 23.308], [3.337, 2.42, 17.744], [0.43, 4.321, 19.676], [4.037, 0.79, 23.358], [9.967, 0.893, 17.602], [1.03, 8.687, 15.135], [1.634, 2.553, 21.351], [3.88, 7.52, 16.027], [1.597, 0.799, 23.304], [6.85, 7.794, 23.309], [0.348, 0.694, 19.591], [5.475, 4.294, 21.835], [0.227, 4.296, 21.833], [8.143, 6.042, 22.933], [2.917, 4.511, 19.025], [6.986, 2.678, 19.292], [9.446, 3.65, 15.854], [1.663, 6.232, 19.159], [8.189, 4.433, 19.381], [4.04, 4.292, 23.359], [5.475, 0.792, 21.836], [9.288, 0.795, 23.36], [3.22, 7.407, 19.317], [1.636, 9.544, 21.35], [3.683, 8.747, 13.907], [9.291, 4.294, 23.358], [5.805, 2.483, 17.716], [8.268, 7.769, 19.293], [9.606, 2.547, 21.543], [8.828, 6.016, 17.4], [4.411, 4.353, 15.908], [8.141, 9.542, 22.934], [9.611, 9.547, 21.545], [4.358, 2.542, 21.545], [7.168, 9.368, 19.286], [2.998, 0.786, 19.548], [6.885, 6.045, 21.349], [9.609, 6.045, 21.539], [0.532, 7.844, 19.82], [4.541, 4.136, 17.806], [5.768, 7.845, 19.698], [5.374, 3.48, 14.378], [8.14, 2.544, 22.935], [4.36, 9.541, 21.542], [6.886, 9.539, 21.352], [6.85, 4.296, 23.305], [1.599, 7.793, 23.302], [4.437, 0.785, 18.093], [1.636, 6.041, 21.346], [-0.061, 7.143, 16.412], [6.357, 0.35, 14.971], [4.36, 6.042, 21.542], [0.224, 0.798, 21.835], [5.945, 0.769, 19.645], [1.055, 10.264, 17.318], [3.398, 9.491, 17.92], [1.711, 9.445, 19.138], [1.965, 2.595, 19.224], [9.291, 7.792, 23.355], [8.64, 2.371, 18.194], [0.227, 7.793, 21.83], [5.478, 7.792, 21.835], [2.891, 6.041, 22.931], [2.89, 2.544, 22.934], [4.04, 7.791, 23.359], [7.16, 6.16, 19.213], [2.891, 9.541, 22.933], [6.883, 2.543, 21.352], [6.847, 0.793, 23.305], [4.586, 7.792, 17.91], [4.707, 7.209, 14.039], [3.963, 0.336, 15.986], [5.116, 7.274, 11.914], [6.432, 8.116, 14.922], [1.648, 1.18, 15.07], [7.488, 9.693, 15.685], [9.734, 4.214, 17.825], [0.015, 6.194, 14.715], [9.011, 1.055, 15.627], [8.374, 10.273, 17.976], [2.466, 9.752, 15.639], [9.322, 7.309, 12.635], [5.667, 6.021, 17.813], [5.694, 4.22, 19.692], [0.646, 2.607, 17.699], [8.907, 8.502, 16.073]]}, "run_times": ["melt and quench of 2 cells with the learned potential PET-MAD, 64 runs (160 atoms): 1,976 to 4,891 s each on 4 vCPUs (AMD EPYC, Intel Xeon).", "r²SCAN relaxation, 128 runs (160 atoms): 357 to 4,882 s each on 16 vCPUs (AMD EPYC, Intel Xeon).", "HSE06 single point, 4 runs (160 atoms): 571 to 777 s each on 16 vCPUs (AMD EPYC)."]}